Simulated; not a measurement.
{"formula": "AlTiVO6", "space_group": "P4_2nm", "property": "band gap under pressure", "method": {"name": "r²SCAN, from cells of slightly less and more volume with the shape and atoms relaxed, at 0 K", "program": "dft", "known_error": "In our tests of r²SCAN on nine mostly stiff crystals without moments, the gap's dE/d ln V was on average 1.0 eV from the measured one and its dE/dP 7 meV per GPa, though a soft crystal's error per GPa can be many times that."}, "notes": ["The remaining notes are on the crystal's structure and ground state.", "The gap in r²SCAN is typically 20 to 30% too narrow, by our tests."], "caution": "Some of these results are doubtful; see the notes after them.", "values": {"gap_slope_with_pressure_meV_per_GPa": -2.2, "gap_slope_with_log_volume_eV": 0.48, "least_direct_gap_slope_with_log_volume_eV": null, "hydrostatic_bulk_modulus_GPa": 216}, "structure": {"cell": {"a": 4.503, "c": 8.572}, "sites": [["Al", "2a", 0, 0, 0], ["Ti", "2a", 0, 0, 0.3281], ["V", "2a", 0, 0, 0.6637], ["O", "4c", 0.1987, 0.1987, 0.1665], ["O", "4c", 0.1911, 0.1911, 0.8356], ["O", "4c", 0.1971, 0.1971, 0.5141]], "relaxed_in": "r²SCAN", "starting_structure": "a guess, made by putting other elements into a known structure and scaling its cell"}, "ground_state": {"method": "r²SCAN", "program": "dft", "energy_above_hull_meV_per_atom": 76, "band_gap_eV": 1.41, "magnetic_order": "none"}, "notes_on_the_results": {"notes": ["With 2% less and more volume (steps of 0.02 in ln V), and the shape and atoms relaxed, the pressure changes by +4.58 and −4.08 GPa, which is a bulk modulus of 216 GPa. Each 1% of volume changes a by 0.39% and c by 0.21%.", "The r²SCAN gap changes by −8 meV when squeezed and by +11 meV when stretched, so dE/d ln V is 0.48 eV and dE/dP is −2.2 meV per GPa.", "The least direct gap changes by +6 meV when squeezed and by +5 meV when stretched. Those make no single slope. The squeezed side alone gives a dE/d ln V of −0.31 eV and the stretched side 0.27, and neither counts as a result.", "A small strain leads to a lower energy, so the structure may be unstable, and these results are for it with its symmetry kept.", "A slope of under 1 eV in the volume is within the method's error, so even its sign is unsure."]}, "run_times": {"this_property": ["r²SCAN relaxation in a fixed cell, 5 runs (18 atoms, 192 k-points): from 8 s (1 step) to 18 s (5 steps) on 16 vCPUs (AMD EPYC), summing to 71 s.", "r²SCAN single point with band energies, 3 runs (18 atoms, 75 k-points): from 14 s to 15 s (both of those: bands at 31 k-points) on 4 vCPUs (AMD EPYC), summing to 44 s.", "Together these used 22 vCPU-minutes."]}}